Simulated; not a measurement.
{"formula": "In2GaF5", "space_group": "C2/c", "property": "spin–orbit splittings at the band edges", "method": {"name": "r²SCAN with spin–orbit coupling", "program": "dft", "known_error": "In our tests on 11 semiconductors with no atom heavier than tellurium, r²SCAN's split-off energies were typically 5% under the measured ones (in Carrier and Wei, arXiv:cond-mat/0403409), while its gaps are usually too narrow, and its spin splittings have had only one test against measurement (Sakano et al., arXiv:1205.3005)."}, "notes": ["The bands, and so the gap, were made self-consistent with spin–orbit coupling, with no atom moved.", "The crystal has an inversion, which with time reversal keeps every level twofold, so no band's spins are split.", "Coordinates of k are in the reciprocal axes of the conventional cell.", "The remaining notes are on the crystal's structure and ground state.", "The gap of a halide in r²SCAN+rVV10 is typically 25 to 35% too narrow, by our tests."], "caution": "The crystal's structure or ground state is in some doubt; see the notes after the results.", "structure": {"cell": {"a": 17.785, "b": 4.967, "c": 7.229, "beta": 123.61}, "sites": [["In", "8f", 0.1591, 0.5361, 0.5122], ["Ga", "4a", 0, 0, 0], ["F", "4e", 0, 0.8447, 0.25], ["F", "8f", 0.062, 0.3107, 0.1622], ["F", "8f", 0.111, 0.1574, 0.6039]], "relaxed_in": "r²SCAN+rVV10", "starting_structure": "a calculated one from the Alexandria database"}, "values": {"r²SCAN_gap_without_the_coupling_eV": 2.46, "r²SCAN_gap_with_the_coupling_eV": 2.45, "valence_top_at": "near k = (1.17, 0, −0.31)", "conduction_bottom_at": "near k = (1, 0.33, 0)", "valence_spin_splitting_meV": 0, "valence_spin_splitting_coefficient_α_eV_Å": 0, "conduction_spin_splitting_meV": 0, "conduction_spin_splitting_coefficient_α_eV_Å": 0}, "ground_state": {"method": "r²SCAN+rVV10", "program": "dft", "energy_above_hull_meV_per_atom": 35, "magnetic_order": "none"}, "notes_on_the_results": {"notes": ["Without the coupling, neither edge is a threefold level that lies clear of the other bands, so no split-off energy is given.", "The remaining notes are on the crystal's structure and ground state.", "The crystal's relaxation moved far from the starting structure."]}, "run_times": {"this_property": ["r²SCAN single point (16 atoms, 50 k-points): 10 s on 4 vCPUs (AMD EPYC).", "r²SCAN single point (16 atoms, 160 k-points): 9 s on 16 vCPUs (AMD EPYC).", "r²SCAN single point with band energies (16 atoms, 50 k-points, bands at 102 k-points): 12 s on 16 vCPUs (AMD EPYC).", "r²SCAN single point with band energies, 2 runs (16 atoms, 50 k-points): 13 s (bands at 17 k-points) and 16 s (bands at 31 k-points) on 4 vCPUs (AMD EPYC).", "r²SCAN+SOC single point with band energies (16 atoms, 50 k-points, with a search for the band edges over many further k-points): 15 s on 16 vCPUs (AMD EPYC).", "Together these used 12 vCPU-minutes."]}}